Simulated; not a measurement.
{"property": "core-level binding energies and their shifts (XPS)", "surface": "bare Pt(111)", "species": "ClF3 (chlorine trifluoride), after a reaction on the surface. It is split into ClF (bonded to the surface's Pt) and 2 × F (bonded to the surface's Pt). Within the adsorbate 2 Cl–F bonds opened.", "structure_from": "r²SCAN+rVV10 in our DFT code relaxed it, after a search with a learned potential. That search was for the whole adsorbate and met this product on the way, so other products may lie lower, and the barrier to it wasn't calculated. In that functional it lies at -3.50 eV from the clean slab and the free adsorbate.", "series": ["Core levels of the products of the adsorption of fluorinating gases on bare Pt(111), changing the gas", "Core levels of the products of the adsorption of the compounds MF3 on bare Pt(111), changing the central atom M", "Core levels of the products of the adsorption of ClF3 on the close-packed faces of bare metals, changing the metal"], "slab": "The slab was cut from the bulk crystal, with 4 atomic layers. The lowest 2 are held at the bulk's places. Here its cell has 64 Pt, Cl and 3 F in all, on 1.07 nm², which makes 0.94 of the added species per nm².", "definition": "A binding energy is the energy that takes one electron out of that atom's core shell, with the other electrons relaxed and the nuclei held, as in the main line of an X-ray photoelectron spectrum (XPS). It counts from the Fermi level. For a shift from a gas, the clean face's work function is added. A shift is this line less the other, so that a positive one is a higher binding energy. Its initial-state part is the change in the depth of the shell's Kohn–Sham level without a hole, and its final-state part is the rest, which is negative where the hole is better screened. Satellites, multiplets and vibrations are left out.", "method": "Plane-wave PAW DFT in VASP 6.6.1, in r²SCAN, RPBE and PBEsol, all on that one structure, with a cutoff of 450 eV, real-space projectors, Gaussian smearing of 0.15 eV, a Γ-centred 3×3 mesh, and the Coulomb kernel cut off across the vacuum. The PAW files are Pt, Cl_GW and F. Each energy is the difference of two self-consistent total energies, with and without the hole (ΔSCF). The hole is spherical and has no spin, and the rest of the core is frozen. The runs have no spin. The electron goes to the Fermi level. Our own classical correction, for a charge and its mirror image with the calculated dipole, takes out the repulsion of the hole's periodic images. Charges are Bader's, from critic2, and count the hole's own. They're only a rough guide to a shift, since a hole makes its atom's basin swell, and the border between two atoms of one element moves easily. So a species' gain of Bader electrons overstates what the hole draws from the slab, most of all where its atom is bonded to the surface. A bond here is a distance within about 0.4 Å of the sum of two covalent radii.", "scale": "The calculation gives only differences, so each functional is made to match one measured line of each element, which no shift depends on: Cl 2p3/2 at 207.39 eV in HCl gas (as given by Beach, 1985); F 1s at 694.31 eV in HF gas (as given by Beach, 1985); Pt 4f7/2 at 71.07 eV from the Fermi level in platinum (as given by NIST Technical Note 1289).", "known_errors": "Our lab check was on faces of metals, clean and with atoms or small molecules. r²SCAN missed 19 measured shifts of the substrate's own top atoms by 0.07 eV on average, or 20% of their mean size (RPBE by 0.06 eV and PBEsol by 0.06 eV), and by 0.1 at most, and had the right sign in 15 of the 15 of 0.2 eV or more. It missed 34 binding energies by 0.20 eV on average, or 0.05% (RPBE by 0.26 eV and PBEsol by 0.27 eV), and by 0.7 at most. In a change of those from one species or surface to another it missed by 0.29 eV, or 23% of the changes' mean size. That met our own marks. It had no case like this one, with such a species on this sort of substrate, so these values' errors may be larger. On the molecules by which we chose the PAW files, r²SCAN's shifts differed on average from those of all-electron PySCF, whose whole core relaxes, by 0.09 eV for Cl (3%; 7 molecules; 0.03 eV in the final-state part alone), 0.03 eV for F (3%; 8 molecules; 0.01 eV in the final-state part alone) and 0.03 eV for Pt (2%; 3 molecules; 0.05 eV in the final-state part alone). In tests on Al, Cu or Ru, a line moved by 0.02 eV on average and 0.07 at most with the holes twice as far apart, at the same coverage (6 holes, in PBEsol); by 0.01 eV on average and 0.02 at most with a finer k-mesh (6 holes, in PBEsol); by 0.04 eV on average and 0.14 at most with a cutoff of 600 eV and exact projectors (6 holes, in r²SCAN). At the top of a tall species the holes' distance moved one by 0.11 eV. No thicker slab of a metal was tested. No shift of a surface species from a free molecule was checked against measurements, and such a one also has the error of the face's vacuum level. The lines are for this coverage, and include the field of the species in the other cells. In three PBEsol tests outside metals, a quarter of the coverage moved a line by 0.14 to 0.37 eV, or 14 to 27% of the species' change to the vacuum level. A line also depends on its structure: bonds 0.02 Å shorter moved one molecule's Hf 4f by 0.22 eV.", "substrate": {"about": "Its own lines are of a hole in a supercell of 64 atoms of the bulk crystal, at the slab's calculated lattice. The scales' crystals have lattices of their own, so even a pure metal's line can differ a little from the one that sets its scale.", "binding_energy_eV": {"Pt 4f7/2": {"r²SCAN": 71.06, "RPBE": 71.06, "PBEsol": 71.06}}, "clean_face's_work_function_eV": {"r²SCAN": 5.79, "RPBE": 5.53, "PBEsol": 5.84}, "work_function_with_the_species_in_r²SCAN_eV": 6.33}, "lines": [{"line": "Cl 2p3/2", "atom": "Cl1", "which_is": "Cl in ClF, bonded to F, and to Pt of the surface", "atoms_like_it_with_itself": 1, "bond_lengths_ang": {"F": [1.69], "surface Pt": [2.33]}, "height_over_the_clean_face's_outermost_heavy_atom_ang": 2.4, "binding_energy_eV": {"r²SCAN": 199.46, "RPBE": 199.44, "PBEsol": 199.48}, "shifts": [{"from": "free ClF3's Cl bonded to 3 F", "eV": {"r²SCAN": -7.54, "RPBE": -7.51, "PBEsol": -7.26}, "initial-state_part_in_r²SCAN_eV": -2.91, "final-state_part_in_r²SCAN_eV": -4.63}], "in_r²SCAN": {"bader_charge_without_and_with_the_hole_e": [0.48, 0.49], "species'_gain_of_bader_electrons_with_the_hole": 0.94, "correction_for_the_hole's_images_already_included_eV": 0.0}}, {"line": "F 1s", "atom": "F2", "which_is": "F, bonded to Pt of the surface", "atoms_like_it_with_itself": 1, "bond_lengths_ang": {"surface Pt": [1.95]}, "height_over_the_clean_face's_outermost_heavy_atom_ang": 2.0, "binding_energy_eV": {"r²SCAN": 681.36, "RPBE": 681.45, "PBEsol": 681.52}, "shifts": [{"from": "free ClF3's F bonded to Cl (the mean of 3 such atoms, at 693.16 eV in r²SCAN, which lie from 692.35 to 694.77)", "eV": {"r²SCAN": -6.02, "RPBE": -6.01, "PBEsol": -5.82}, "initial-state_part_in_r²SCAN_eV": -2.52, "final-state_part_in_r²SCAN_eV": -3.5}], "in_r²SCAN": {"bader_charge_without_and_with_the_hole_e": [-0.55, 0.01], "species'_gain_of_bader_electrons_with_the_hole": 0.51, "correction_for_the_hole's_images_already_included_eV": -0.01}}, {"line": "F 1s", "atom": "F3", "which_is": "F, bonded to Pt of the surface", "atoms_like_it_with_itself": 1, "bond_lengths_ang": {"surface Pt": [2.03]}, "height_over_the_clean_face's_outermost_heavy_atom_ang": 2.0, "binding_energy_eV": {"r²SCAN": 681.93, "RPBE": 682.02, "PBEsol": 682.13}, "shifts": [{"from": "free ClF3's F bonded to Cl (the mean of 3 such atoms, at 693.16 eV in r²SCAN, which lie from 692.35 to 694.77)", "eV": {"r²SCAN": -5.44, "RPBE": -5.44, "PBEsol": -5.21}, "initial-state_part_in_r²SCAN_eV": -1.75, "final-state_part_in_r²SCAN_eV": -3.69}], "in_r²SCAN": {"bader_charge_without_and_with_the_hole_e": [-0.55, -0.01], "species'_gain_of_bader_electrons_with_the_hole": 0.54, "correction_for_the_hole's_images_already_included_eV": -0.01}}, {"line": "F 1s", "atom": "F4", "which_is": "F in ClF, bonded to Cl", "atoms_like_it_with_itself": 1, "bond_lengths_ang": {"Cl": [1.69]}, "height_over_the_clean_face's_outermost_heavy_atom_ang": 2.9, "binding_energy_eV": {"r²SCAN": 683.12, "RPBE": 683.1, "PBEsol": 683.16}, "shifts": [{"from": "free ClF3's F bonded to Cl (the mean of 3 such atoms, at 693.16 eV in r²SCAN, which lie from 692.35 to 694.77)", "eV": {"r²SCAN": -4.26, "RPBE": -4.36, "PBEsol": -4.18}, "initial-state_part_in_r²SCAN_eV": -0.42, "final-state_part_in_r²SCAN_eV": -3.84}], "in_r²SCAN": {"bader_charge_without_and_with_the_hole_e": [-0.43, 0.04], "species'_gain_of_bader_electrons_with_the_hole": 0.82, "correction_for_the_hole's_images_already_included_eV": -0.01}}, {"line": "Pt 4f7/2", "atom": "Pt5", "which_is": "surface Pt bonded to 9 Pt, and to F of the species", "atoms_like_it_with_itself": 2, "bond_lengths_ang": {"Pt": "2.73 to 2.87", "species F": [2.03]}, "height_over_the_clean_face's_outermost_heavy_atom_ang": 0.0, "binding_energy_eV": {"r²SCAN": 71.27, "RPBE": 71.21, "PBEsol": 71.21}, "shifts": [{"from": "the substrate's own line", "eV": {"r²SCAN": 0.21, "RPBE": 0.15, "PBEsol": 0.15}, "initial-state_part_in_r²SCAN_eV": 0.2, "final-state_part_in_r²SCAN_eV": 0.01}], "in_r²SCAN": {"bader_charge_without_and_with_the_hole_e": [0.25, 0.24], "range_of_the_like_atoms'_initial-state_shifts_from_this_one_eV": [0.0, 0.15], "correction_for_the_hole's_images_already_included_eV": 0.0}}, {"line": "Pt 4f7/2", "atom": "Pt6", "which_is": "surface Pt bonded to 9 Pt, and to Cl of the species", "atoms_like_it_with_itself": 1, "bond_lengths_ang": {"Pt": "2.79 to 2.85", "species Cl": [2.33]}, "height_over_the_clean_face's_outermost_heavy_atom_ang": 0.1, "binding_energy_eV": {"r²SCAN": 71.23, "RPBE": 71.19, "PBEsol": 71.19}, "shifts": [{"from": "the substrate's own line", "eV": {"r²SCAN": 0.17, "RPBE": 0.12, "PBEsol": 0.13}, "initial-state_part_in_r²SCAN_eV": 0.09, "final-state_part_in_r²SCAN_eV": 0.08}], "in_r²SCAN": {"bader_charge_without_and_with_the_hole_e": [0.09, 0.12], "correction_for_the_hole's_images_already_included_eV": 0.0}}], "agreement_of_the_functionals": {"shifts_whose_sign_they_agree_on": 6, "shifts_whose_sign_they_disagree_on": 0, "their_mean_span": "0.17 eV, or 4% of the shifts' mean size"}, "clean_face's_top_atoms'_binding_energies_in_r²SCAN_eV": ["Pt bonded to 9 Pt, 0.0 Å deep: 70.72", "Pt bonded to 12 Pt, 2.3 Å deep: 71.01"], "structure": {"about": "In Å, with z along the outward normal. The atoms with lines are numbered, and the rest of the species and the slab's nearest atoms follow.", "cell_ang": [[11.102, 0.0, 0.0], [-5.551, 9.615, 0.0], [0.0, 0.0, 20.0]], "atoms": ["Cl1 0.00 0.00 0.00", "F2 3.10 0.08 -0.38", "F3 -0.99 -1.94 -0.35", "F4 0.67 1.48 0.47", "Pt5 -1.14 -2.32 -2.34", "Pt6 0.24 0.15 -2.32", "Pt 3.07 0.14 -2.33", "Pt -1.13 -3.82 -4.62", "Pt -2.53 -4.69 -2.38", "Pt 0.27 -4.70 -2.38", "Pt 1.63 0.94 -4.60", "Pt -3.93 -2.27 -2.39", "Pt -1.15 2.58 -2.40", "Pt 0.25 -1.43 -4.64", "Pt -2.57 0.17 -2.42", "Pt 1.67 -2.31 -2.43", "Pt 1.64 2.58 -2.39", "Pt -1.12 0.96 -4.65", "Pt -2.52 -1.45 -4.65", "Pt -5.28 0.14 -2.40", "Pt -6.67 -2.30 -2.39", "Pt -1.12 -7.05 -2.39"]}, "run_times": ["the ground state of a slab in VASP, in PBEsol and then RPBE and then r²SCAN (68 atoms): 1,559 s on 16 vCPUs (AMD EPYC).", "a core hole of a slab in VASP, in PBEsol and then RPBE and then r²SCAN, 6 runs (68 atoms): 1,280 to 4,042 s each on 16 vCPUs (AMD EPYC, Intel Xeon)."]}